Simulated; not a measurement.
{"formula": "Na2Bi(AsO4)(CO3)", "space_group": "P2_1/m", "property": "spin–orbit splittings at the band edges", "method": {"name": "r²SCAN with spin–orbit coupling", "program": "dft", "known_error": "In our tests on 11 semiconductors with no atom heavier than tellurium, r²SCAN's split-off energies were typically 5% under the measured ones (in Carrier and Wei, arXiv:cond-mat/0403409), while its gaps are usually too narrow, and its spin splittings have had only one test against measurement (Sakano et al., arXiv:1205.3005)."}, "notes": ["The bands, and so the gap, were made self-consistent with spin–orbit coupling, with no atom moved.", "The crystal has an inversion, which with time reversal keeps every level twofold, so no band's spins are split.", "Coordinates of k are in the reciprocal axes of the conventional cell.", "The remaining notes are on the crystal's structure and ground state.", "With spin–orbit coupling a gap in r²SCAN is usually too narrow, so it needn't be nearer the real one than the gap without."], "values": {"r²SCAN_gap_without_the_coupling_eV": 4.1, "r²SCAN_gap_with_the_coupling_eV": 3.51, "valence_top_at": "near k = (0.5, 0.48, −0.04)", "conduction_bottom_at": "near k = (0.5, 0.38, −0.5)", "valence_spin_splitting_meV": 0, "valence_spin_splitting_coefficient_α_eV_Å": 0, "conduction_spin_splitting_meV": 0, "conduction_spin_splitting_coefficient_α_eV_Å": 0}, "structure": {"cell": {"a": 5.38, "b": 7.096, "c": 9.473, "beta": 90.98}, "sites": [["Na", "4f", 0.2529, 0.0093, 0.2051], ["Bi", "2e", 0.1971, 0.25, 0.6202], ["C", "2e", 0.2478, 0.25, 0.9088], ["As", "2e", 0.7282, 0.25, 0.3934], ["O", "2e", 0.0342, 0.25, 0.8383], ["O", "2e", 0.2591, 0.25, 0.0398], ["O", "2e", 0.4236, 0.25, 0.3578], ["O", "2e", 0.4443, 0.25, 0.829], ["O", "2e", 0.7733, 0.25, 0.574], ["O", "4f", 0.1237, 0.5601, 0.6723]], "relaxed_in": "r²SCAN", "starting_structure": "a calculated one from the Materials Project"}, "ground_state": {"method": "r²SCAN", "program": "dft", "energy_above_hull_meV_per_atom": 15, "magnetic_order": "none"}, "notes_on_the_results": {"notes": ["Without the coupling, neither edge is a threefold level that lies clear of the other bands, so no split-off energy is given.", "The remaining notes are on the crystal's structure and ground state.", "Without spin–orbit coupling, a wide gap in r²SCAN of an oxide of Bi is typically within about 10% of the measured edge of absorption."]}, "run_times": {"this_property": ["r²SCAN+SOC single point with band energies (24 atoms, 36 k-points, with a search for the band edges over many further k-points): 41 s on 16 vCPUs (Intel Xeon)."]}}